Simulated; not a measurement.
{"formula": "Ba5Ga5Bi", "space_group": "P-6m2", "property": "Bader charges", "method": {"name": "r²SCAN, with Bader's analysis of the density", "program": "our DFT code", "known_error": "In our tests on over 100 crystals, our DFT code's and VASP's mean charges of an element differed by 0.01 e in the median, and by about 0.3 e at most, in perchlorates, where our DFT code's match a calculation with all the electrons."}, "notes": ["Sites are numbered by element in the order of the structure's list, and are given only where an element's atoms differ by 0.05 e or more.", "A Bader charge is not an oxidation state: in a salt it's usually smaller, and in an alloy it also counts how the atoms share the space.", "Our own script averages the atoms' charges, and gives any maximum of the density on a bond between two like atoms of a non-metal or metalloid to those atoms.", "Electrons between the atoms, as in an electride, count as an atom's unless the density has a maximum there.", "The values leave out spin–orbit coupling."], "values": {"mean_charges_e": {"Ba": 1.09, "Ga": -0.71, "Bi": -1.88}, "charges_of_unlike_sites_e": {"Ba1": 1.15, "Ba2": 1.06, "Ba3": 1.09, "Ga1": -0.94, "Ga2": -0.57}, "mean_basin_volumes_Å3": {"Ba": 30.5, "Ga": 26.5, "Bi": 60.8}}, "structure": {"cell": {"a": 6.024, "c": 11.002}, "sites": [["Ba", "1a", 0, 0, 0], ["Ba", "2h", "1/3", "2/3", 0.33], ["Ba", "2i", "2/3", "1/3", 0.2218], ["Ga", "2g", 0, 0, 0.3271], ["Ga", "3k", 0.8187, 0.1813, 0.5], ["Bi", "1c", "1/3", "2/3", 0]], "relaxed_in": "r²SCAN", "starting_structure": "a calculated one, made by putting other elements into a structure from the Materials Project or the Crystallography Open Database and relaxing it with the learned potential PET-OMat"}, "ground_state": {"method": "r²SCAN", "program": "our DFT code", "energy_above_hull_meV_per_atom": 16, "magnetic_order": "none"}, "run_times": {"this_property": ["Our DFT code, r²SCAN single point with Bader charges (11 atoms, 320 k-points): 43 s on 4 vCPUs (AMD EPYC)."]}}